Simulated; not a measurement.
{"formula": "C17H13IN2O2Pd", "space_group": "P-1", "property": "orbital make-up of the electronic states", "method": {"name": "r²SCAN+rVV10, with Löwdin's projections of the states", "program": "our DFT code", "known_error": "In our tests on 61 crystals, our DFT code and VASP agreed within 0.05 eV on a centre and 1 point on a share nine times in ten, but another choice of orbitals often changes a share by 10 to 60% of itself, and typically moves a centre by 0.1 eV, or by 0.3 for an early metal's d and 0.7 for a metal's p."}, "notes": ["Our DFT code projects the states on free atoms' orbitals, made orthogonal by Löwdin's method, and our own script averages over energy, so counts and shares are approximate.", "A shell's centre is the mean energy of the middle 80% of its filled states, over all its element's atoms, and its marks are the means around their 10% and 90% points. Its count includes its share of the bonds, so a formally empty shell has one too.", "Energies are from the valence-band top, and states are counted down to −12 eV. A shell may have gaps between its marks, so its centre is a mean and needn't be a level. Weight in a distant band can pull a mark far out, and the centre too.", "The shares of the highest filled and the lowest empty state are means over any states that are degenerate with them. Those within 0.3 eV can differ, since a flatter band nearby can outweigh that state.", "The rest of the states lies in shells that aren't named, such as most elements' outer s, or in no orbital, as between the atoms. Most metals' empty p shells aren't projected on, so their neighbours' counts and shares take in part of that weight.", "These states are calculated without spin–orbit coupling, which would split I 5p.", "The remaining notes are on the crystal's structure and ground state.", "In a crystal of molecules, the gap in r²SCAN+rVV10 was typically 35 to 45% narrower than by G₀W₀ in our tests."], "caution": "Some of these results are doubtful; see the notes after them.", "structure": {"cell": {"a": 8.476, "b": 9.095, "c": 10.897, "alpha": 74.67, "beta": 92.79, "gamma": 77.47}, "sites": [["N", "2i", 0.0459, 0.0164, 0.2217], ["N", "2i", 0.0703, 0.813, 0.6227], ["H", "2i", 0.0549, 0.6369, 0.5402], ["H", "2i", 0.1218, 0.3311, 0.8216], ["H", "2i", 0.1189, 0.7369, 0.0696], ["H", "2i", 0.1221, 0.442, 0.0779], ["H", "2i", 0.14, 0.6476, 0.8799], ["H", "2i", 0.2186, 0.9592, 0.1034], ["H", "2i", 0.2503, 0.1694, 0.6871], ["H", "2i", 0.2909, 0.6662, 0.4165], ["H", "2i", 0.3468, 1.032, 0.5825], ["H", "2i", 0.3785, 0.6027, 0.7574], ["H", "2i", 0.4112, 0.6444, 0.1724], ["H", "2i", 0.4349, 0.9382, 0.8919], ["H", "2i", 0.4349, 0.8733, 0.4343], ["Pd", "2i", 0.1431, 0.1845, 0.2767], ["C", "2i", 0.0575, 0.804, 0.1294], ["C", "2i", 0.0755, 0.2326, 0.8109], ["C", "2i", 0.0848, 0.0175, 0.7201], ["C", "2i", 0.1143, 0.9291, 0.1479], ["C", "2i", 0.123, 0.7232, 0.5468], ["C", "2i", 0.1477, 0.1417, 0.7357], ["C", "2i", 0.1508, 0.9217, 0.6367], ["C", "2i", 0.2226, 0.4243, 0.0211], ["C", "2i", 0.2335, 0.5389, 0.9119], ["C", "2i", 0.2546, 0.7401, 0.4784], ["C", "2i", 0.2844, 0.9441, 0.5713], ["C", "2i", 0.3326, 0.1617, 0.1813], ["C", "2i", 0.3418, 0.2828, 0.0637], ["C", "2i", 0.3353, 0.8539, 0.4896], ["C", "2i", 0.3662, 0.5131, 0.8422], ["C", "2i", 0.4752, 0.2586, 0.9918], ["C", "2i", 0.485, 0.3744, 0.8808], ["O", "2i", 0.4046, 0.8723, 0.9715], ["O", "2i", 0.4418, 0.0394, 0.218], ["I", "2i", 0.2587, 0.3794, 0.3712]], "relaxed_in": "r²SCAN+rVV10", "starting_structure": "a measured one from the Crystallography Open Database"}, "values": {"filled_shells": {"N 2p": {"electrons_per_atom": 3.4, "centre_eV": -5.15, "lower_mark_eV": -9.4, "upper_mark_eV": -1.9}, "H 1s": {"electrons_per_atom": 0.7, "centre_eV": -6.34, "lower_mark_eV": -10.0, "upper_mark_eV": -3.7}, "Pd 4d": {"electrons_per_atom": 8.9, "centre_eV": -1.67, "lower_mark_eV": -4.8, "upper_mark_eV": -0.2}, "C 2p": {"electrons_per_atom": 2.7, "centre_eV": -5.3, "lower_mark_eV": -9.5, "upper_mark_eV": -1.6}, "O 2p": {"electrons_per_atom": 4.6, "centre_eV": -4.81, "lower_mark_eV": -9.0, "upper_mark_eV": -0.9}, "I 5p": {"electrons_per_atom": 5.5, "centre_eV": -1.06, "lower_mark_eV": -2.5, "upper_mark_eV": -0.2}}, "shares_within_0.3_eV_of_the_valence_band_top_percent": {"Pd 4d": 35, "I 5p": 29, "O 2p": 12, "C 2p": 12, "N 2p": 4, "H 1s": 1, "the rest": 8}, "shares_within_0.3_eV_of_the_conduction_band_bottom_percent": {"C 2p": 69, "N 2p": 23, "Pd 4d": 2, "I 5p": 1, "the rest": 4}, "shares_of_the_highest_filled_state_percent": {"Pd 4d": 37, "O 2p": 19, "C 2p": 16, "I 5p": 10, "N 2p": 5, "H 1s": 1, "the rest": 12}, "shares_of_the_lowest_empty_state_percent": {"C 2p": 69, "N 2p": 24, "Pd 4d": 1, "the rest": 5}}, "ground_state": {"method": "r²SCAN+rVV10", "program": "our DFT code", "energy_above_hull_meV_per_atom": 220, "magnetic_order": "none"}, "notes_on_the_results": {"notes": ["What a shell has below the lowest energy that is counted, as in the 2s bands of N, O and F, is left out, so its count can be short. That limit may run through a band here, so the marks and centres of H 1s may depend on it."]}, "run_times": {"this_property": ["Our DFT code, r²SCAN+rVV10 single point with density of states (72 atoms, 3×3×3 k-mesh, 294-point k-mesh for the density of states): 6.8 min on 16 vCPUs (Intel Xeon)."]}}